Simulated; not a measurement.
{"subject": "a clean grain boundary", "material": "MgO (rock salt)", "boundary": "Σ3 (441)/(225)[1-10] asymmetric tilt boundary", "method": "Plane-wave PAW DFT in our DFT code, at 0 K, without vibrations or spin–orbit coupling. The cell is a periodic bicrystal of 164 atoms, with two equivalent boundaries about 15 Å apart. r²SCAN relaxed its atoms (to 0.01 eV/Å, from a shaken start in place of the program's test for saddles) and its third vector, with the other two held at r²SCAN's bulk lattice. The boundary's energy is the bicrystal's excess over the perfect crystal, on the same k-points in the plane. The work of separation is the energy to part one boundary into two faces in 2 times its repeat, so it has no plastic work and no larger reconstruction. The faces are as the cut leaves them, and may keep part of the boundary. They may also be rough, or rebuild within that repeat as they relax. r²SCAN relaxed the faces on a coarser mesh, and their energy is on one as fine as the bicrystal's. Wherever its k-points in the plane aren't the bicrystal's, the work counts from a further single point of the bicrystal on them. The values in HSE06 and PBEsol are single points on r²SCAN's structures, scaled evenly to each method's own bulk volume. The bicrystal's mesh has 8 k-points (6 in HSE06), a Gaussian smearing of 0.01 eV is extrapolated to none, and the smooth cutoff's middle is 540 eV in r²SCAN, 510 eV in HSE06 and 510 eV in PBEsol. The search for lower electronic states was on for these energies.", "search": "Potentials only proposed the structures. 1,122 trials, many with annealing, varied the grains' slide and the boundary's number of atoms, in one coincidence cell alone, at the crystal's own composition. Most ran on the learned potential NEP89, and the learned potential PET-MAD ranked the best. The first two searches, which were independent, ended on the same energy. r²SCAN relaxed 3 candidates, and this is the lowest that ended soundly, or the simplest within 0.003 J/m² plus 0.7% of it. The cut is the weaker in r²SCAN of the two weakest that the potential found in 850 trials, in the boundary's own repeat and a larger one. It tried flat and wavy cuts, and others from annealing which side each atom goes to, on a fitted count of broken bonds.", "lab_check": "Too few measurements could be compared to pass or fail our energies of oxides' boundaries. The mean error of r²SCAN was 0.83 J/m² for 2 loosely measured polycrystals, MgO and Al₂O₃ (45% of their size). Two or three ordered boundaries stood for each.", "our_tests": "These are of samples from all our crystals. Of 62 boundaries searched again, about three times as long and from other seeds, 4 fell by 3 to 5% in energy and no other by over 1%. In 30, grains 1.7 times as thick changed the energy by 1.3% on average (at most 6.5%), and the excess volume by 0.03 Å (10% of its mean). Relaxing 13 again, with no symmetry and the program's own tolerances and test for saddles, left 12 within 0.5%, while one grain of the other transformed. On six, VASP's r²SCAN was within 3% of our DFT code's in the work of separation, and in the energy within 4%, or 0.003 J/m² for a twin of 0.02.", "doubts": ["Its work of separation is an upper bound, as a larger repeat or a further search may find a weaker cut."], "geometry": {"disorientation_deg": 60, "lower_grain's_directions": {"x": "[1-10]", "y": "[11-8]"}, "r²SCAN_lattice_constants_A": [4.204, 4.204, 4.204], "in_series": ["the misorientation of the (111) twin, on other planes through [1-10], at 25.2° (the plane's inclination to (111))"]}, "boundary_energy_J_m2": {"r²SCAN": 1.773, "HSE06": 1.732, "PBEsol": 1.66}, "work_of_separation_J_m2": {"r²SCAN": 2.87, "HSE06": 2.63, "PBEsol": 2.69}, "agreement": "The methods agree on the sign of the boundary's energy, and span 6% of r²SCAN's value. The methods agree on the sign of the work of separation, and span 8% of r²SCAN's value.", "r²SCAN_plain_faces": {"about": "r²SCAN relaxed the perfect crystal's slab, 14 Å thick or more and in its smallest repeat, at the flat cut on this plane that the potential found weakest. Where the grains' planes differ, it's the mean of their two slabs. Those faces may be polar, and then lie far above the reconstructed ones that a real crystal would have. The work to those faces is the work of that cleaving less the boundary's energy.", "work_of_cleaving_the_perfect_crystal_J_m2": 6.49, "work_of_separation_to_those_faces_J_m2": 4.72}, "r²SCAN_form": {"about": "A bond joins unlike atoms within 2.63 Å, so any between like atoms go uncounted. An atom is disturbed if its nearest shells, of twelve or more atoms, lie, as a root mean square, over a tenth of the shortest bond from their places in either grain. A hole's radius is the distance from its middle to the nearest nucleus. Counts are for one boundary.", "excess_volume_A3_per_A2": 0.36, "repeat_in_coincidence_cells": 1, "repeat's_area_A2": 50.8, "the_boundary's_plane_is": "no mirror or glide plane", "disturbed_atoms_per_nm2": 53.2, "net_bonds_missing_per_nm2": 15.8, "bonds_cut_in_separation_per_nm2": 30.5, "shortest_distances_A": {"bicrystal": {"Mg–Mg": 2.54, "Mg–O": 1.87, "O–O": 2.71}, "bulk": {"Mg–Mg": 2.97, "Mg–O": 2.1, "O–O": 2.97}}, "roomiest_hole's_radius_A": {"bicrystal": 1.98, "bulk": 1.82}}, "r²SCAN_sites": {"about": "The 12 most disturbed of the boundary's unlike sites, and then the bulk's.", "columns": ["element", "height_over_the_boundary_A", "in_each_repeat", "bonds", "shortest_bond_A", "mean_bond_A", "voronoi_volume_A3", "bader_charge_e"], "rows": [["O", -0.41, 1, 6, 2.03, 2.14, 9.8, -1.73], ["Mg", -0.47, 1, 4, 1.87, 1.95, 10.1, 1.71], ["O", 0.72, 1, 5, 2.03, 2.07, 9.9, -1.73], ["O", 1.83, 1, 5, 1.99, 2.04, 10.3, -1.72], ["Mg", 0.51, 1, 5, 2.0, 2.1, 10.2, 1.75], ["O", -0.59, 1, 5, 2.03, 2.13, 10.7, -1.74], ["Mg", 0.73, 1, 5, 1.97, 2.06, 10.3, 1.73], ["O", -1.66, 1, 5, 1.91, 2.0, 9.5, -1.72], ["Mg", 0.23, 1, 6, 2.0, 2.14, 9.6, 1.74], ["O", -0.12, 1, 4, 1.87, 1.97, 11.1, -1.72], ["Mg", -1.26, 1, 4, 1.91, 2.0, 10.9, 1.73], ["O", 1.34, 1, 6, 1.97, 2.14, 9.6, -1.75], ["Mg", "bulk", null, 6, 2.1, 2.1, 9.3, 1.74], ["O", "bulk", null, 6, 2.1, 2.1, 9.3, -1.74]]}, "band_edges_eV": {"about": "The bicrystal's levels are of its sampled k-points alone, which can miss their extremes by tenths of an eV, and a level within about 0.05 eV of an edge can't be told from it. The grains' edges are the perfect crystal's, aligned by the potentials at the atoms in their middles, and where the grains differ, the edge nearer to midgap is taken, and their offset alone narrows the cell's gap. A level beyond its edge, or a gap wider than the crystal's, comes from that sampling or the thin grains, and means only that no level was found in the gap there.", "r²SCAN": {"gap": 3.45, "the_perfect_crystal's_gap": 5.69, "highest_filled_level_over_the_valence_edge": 0.84, "lowest_empty_level_over_the_conduction_edge": -1.21, "upper_grain's_edges_over_the_lower's": 0.19}, "HSE06": {"gap": 4.36, "the_perfect_crystal's_gap": 6.55, "highest_filled_level_over_the_valence_edge": 0.8, "lowest_empty_level_over_the_conduction_edge": -1.21, "upper_grain's_edges_over_the_lower's": 0.18}, "PBEsol": {"gap": 2.69, "the_perfect_crystal's_gap": 4.62, "highest_filled_level_over_the_valence_edge": 0.78, "lowest_empty_level_over_the_conduction_edge": -0.99, "upper_grain's_edges_over_the_lower's": 0.17}}, "r²SCAN_other_forms": [{"repeat_in_coincidence_cells": 1, "boundary_energy_J_m2": 1.786, "excess_volume_A3_per_A2": 0.47}, {"repeat_in_coincidence_cells": 1, "boundary_energy_J_m2": 1.793, "excess_volume_A3_per_A2": 0.33}], "r²SCAN_structure": {"about": "The relaxed bicrystal, in Cartesian Å. One boundary lies at z = 15.36, and the other at about 0.", "cell": [[2.973, 0.0, 0.0], [0.0, 17.076, 0.0], [0.0, -4.09, 30.714]], "atoms": ["Mg 0.74 3.68 0.08", "O 0.74 12.63 0.43", "O 2.23 2.28 0.72", "Mg 0.74 10.79 0.78", "O 0.74 8.11 0.90", "Mg 2.23 -0.06 1.00", "O 2.23 14.98 1.40", "Mg 0.74 6.20 1.57", "Mg 2.23 12.99 1.73", "O 0.74 4.33 1.97", "O 2.23 10.60 2.06", "Mg 0.74 2.25 2.18", "Mg 2.23 8.59 2.51", "O 0.74 0.20 2.52", "Mg 0.74 15.23 2.83", "O 2.23 6.60 2.90", "O 0.74 13.05 3.24", "Mg 2.23 4.47 3.29", "Mg 0.74 10.99 3.62", "O 2.23 2.46 3.70", "O 0.74 8.90 3.94", "Mg 2.23 0.42 3.98", "O 2.23 15.41 4.33", "Mg 0.74 6.82 4.40", "Mg 2.23 13.35 4.68", "O 0.74 4.80 4.79", "O 2.23 11.23 5.04", "Mg 0.74 2.71 5.13", "Mg 2.23 9.17 5.44", "O 0.74 0.65 5.48", "Mg 0.74 15.67 5.79", "O 2.23 7.12 5.83", "O 0.74 13.58 6.15", "Mg 2.23 5.03 6.23", "Mg 0.74 11.52 6.52", "O 2.23 2.98 6.60", "O 0.74 9.44 6.90", "Mg 2.23 0.90 6.93", "O 2.23 15.91 7.27", "Mg 0.74 7.37 7.30", "Mg 2.23 13.85 7.61", "O 0.74 5.32 7.70", "O 2.23 11.76 7.97", "Mg 0.74 3.22 8.05", "Mg 2.23 9.71 8.36", "O 0.74 1.17 8.40", "Mg 0.74 -0.90 8.74", "O 2.23 7.64 8.77", "O 0.74 14.09 9.07", "Mg 2.23 5.56 9.14", "Mg 0.74 12.05 9.44", "O 2.23 3.50 9.52", "O 0.74 9.95 9.83", "Mg 2.23 1.40 9.87", "O 2.23 -0.65 10.19", "Mg 0.74 7.90 10.22", "Mg 2.23 14.36 10.54", "O 0.74 5.85 10.63", "O 2.23 12.27 10.87", "Mg 0.74 3.72 10.99", "Mg 2.23 10.25 11.27", "O 0.74 1.66 11.34", "Mg 0.74 -0.42 11.68", "O 2.23 8.17 11.73", "O 0.74 14.61 11.97", "Mg 2.23 6.08 12.05", "Mg 0.74 12.60 12.37", "O 2.23 4.03 12.43", "O 0.74 10.48 12.77", "Mg 2.23 1.85 12.84", "O 2.23 -0.20 13.14", "Mg 0.74 8.49 13.15", "Mg 2.23 14.83 13.48", "O 0.74 6.48 13.61", "O 2.23 12.74 13.70", "Mg 0.74 4.09 13.93", "Mg 2.23 10.87 14.10", "O 0.74 2.10 14.27", "Mg 0.74 0.06 14.67", "O 2.23 8.96 14.77", "Mg 2.23 6.29 14.89", "O 0.74 14.80 14.94", "O 2.23 4.45 15.23", "Mg 2.23 13.40 15.59", "Mg 2.23 2.55 15.86", "O 2.23 -0.07 16.07", "Mg 0.74 8.43 16.08", "O 0.74 11.90 16.26", "O 2.23 7.06 16.70", "Mg 0.74 -1.38 16.77", "O 0.74 2.18 17.19", "Mg 2.23 10.85 17.19", "O 2.23 14.31 17.49", "Mg 0.74 5.67 17.57", "O 0.74 9.46 17.76", "Mg 2.23 0.90 17.86", "Mg 0.74 13.13 18.25", "O 2.23 4.60 18.35", "Mg 2.23 8.13 18.63", "O 0.74 -0.42 18.64", "Mg 0.74 3.23 18.88", "O 2.23 11.78 18.96", "O 0.74 6.91 19.32", "Mg 2.23 -1.66 19.35", "O 2.23 1.94 19.73", "Mg 0.74 10.51 19.73", "O 0.74 14.10 20.08", "Mg 2.23 5.56 20.11", "O 2.23 9.22 20.39", "Mg 0.74 0.68 20.43", "Mg 2.23 12.84 20.83", "O 0.74 4.30 20.86", "Mg 0.74 7.91 21.17", "O 2.23 -0.64 21.19", "Mg 2.23 2.99 21.52", "O 0.74 11.53 21.52", "O 2.23 6.63 21.91", "Mg 0.74 -1.91 21.91", "Mg 2.23 10.25 22.29", "O 0.74 1.70 22.29", "O 2.23 13.86 22.64", "Mg 0.74 5.32 22.65", "O 0.74 8.95 22.97", "Mg 2.23 0.41 22.99", "Mg 0.74 12.57 23.39", "O 2.23 4.03 23.41", "Mg 2.23 7.67 23.73", "O 0.74 -0.88 23.74", "O 2.23 11.28 24.09", "Mg 0.74 2.74 24.09", "Mg 2.23 -2.18 24.47", "O 0.74 6.35 24.48", "O 2.23 1.45 24.86", "Mg 0.74 9.99 24.87", "O 0.74 13.62 25.19", "Mg 2.23 5.08 25.21", "O 2.23 8.69 25.52", "Mg 0.74 0.14 25.56", "Mg 2.23 12.31 25.95", "O 0.74 3.77 25.99", "Mg 0.74 7.43 26.27", "O 2.23 -1.11 26.31", "Mg 2.23 2.48 26.65", "O 0.74 11.04 26.65", "Mg 0.74 -2.43 27.03", "O 2.23 6.07 27.06", "O 0.74 1.20 27.43", "Mg 2.23 9.75 27.50", "O 2.23 -3.67 27.74", "Mg 0.74 4.86 27.76", "O 0.74 8.38 28.03", "Mg 2.23 -0.14 28.13", "Mg 0.74 12.09 28.52", "O 2.23 3.52 28.62", "Mg 2.23 7.32 28.82", "O 0.74 -1.33 28.89", "Mg 0.74 2.13 29.19", "O 2.23 10.81 29.19", "Mg 2.23 -2.71 29.61", "O 0.74 5.92 29.68", "O 2.23 1.09 30.12", "Mg 2.23 4.56 30.30", "O 0.74 -4.02 30.31", "Mg 0.74 10.43 30.52"]}, "run_times": ["search for the boundary's low forms, on the learned potential NEP89 (in LAMMPS) and the learned potential PET-MAD, 2 runs: 571 to 1,306 s each on 16 vCPUs (AMD EPYC).", "r²SCAN relaxation of the bulk, in our DFT code (2 atoms): 5 s on 16 vCPUs (AMD EPYC).", "r²SCAN relaxation of one form of the boundary, with single points of it and of the perfect crystal, in our DFT code, 3 runs (164 to 168 atoms): 357 to 453 s each on 16 vCPUs (Intel Xeon).", "r²SCAN single points of the bicrystal and the perfect crystal, in our DFT code, 2 runs (164 to 166 atoms): 438 to 587 s each on 16 vCPUs (AMD EPYC, Intel Xeon).", "search for the weakest cut, on the learned potential PET-MAD, 2 runs (164 to 328 atoms): 332 to 360 s each on 16 vCPUs (AMD EPYC).", "r²SCAN relaxation and single point of the cleaved cell, in our DFT code (164 atoms): 336 s on 32 vCPUs (Intel Xeon).", "r²SCAN relaxation and single point of the cleaved cell, in our DFT code, 4 runs (328 atoms): 29 to 37 s each on one H100.", "search for the weakest cut, by annealing on broken bonds and then on the learned potential PET-MAD, 2 runs (164 to 328 atoms): 305 to 1,274 s each on 16 vCPUs (AMD EPYC, Intel Xeon).", "HSE06 relaxation of the bulk, in our DFT code (2 atoms): 25 s on 16 vCPUs (AMD EPYC).", "HSE06 single points of the bicrystal and the perfect crystal, in our DFT code (164 atoms): 100 s on one H100.", "HSE06 single point of the cleaved cell, in our DFT code (328 atoms): 120 s on one H100.", "HSE06 single point of the bicrystal, on the k-points of its wider cleaved cell, in our DFT code (164 atoms): 51 s on one H100.", "PBEsol relaxation of the bulk, in our DFT code (2 atoms): 5 s on 16 vCPUs (AMD EPYC).", "PBEsol single points of the bicrystal and the perfect crystal, in our DFT code (164 atoms): 344 s on 16 vCPUs (Intel Xeon).", "PBEsol single point of the cleaved cell, in our DFT code (328 atoms): 19 s on one H100.", "r²SCAN single points of the bicrystal and the perfect crystal, in our DFT code (168 atoms): 220 s on 32 vCPUs (Intel Xeon).", "search for the perfect crystal's weakest flat cut, on the learned potential PET-MAD (78 atoms): 85 s on 8 vCPUs (AMD EPYC).", "r²SCAN relaxation and single point of the cleaved cell, in our DFT code, 2 runs (78 atoms): 562 to 1,372 s each on 16 vCPUs (AMD EPYC, Intel Xeon)."]}